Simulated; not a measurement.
{"formula": "BaHf(BO3)2", "space_group": "R-3", "property": "electronic permittivity and Born charges", "method": {"name": "HSE06 perturbation theory, with the ions held, on the structure from r²SCAN", "program": "dft", "known_error": "In our tests of HSE06 on 19 crystals without moments, the electronic permittivity was typically 2% from the measured one, and at worst 35% too low."}, "notes": ["The indices and the reflectance, at normal incidence, hold well below the gap and above the vibrations, and the polarisability is by Clausius and Mossotti's relation. A single permittivity is a mean over directions, and the single index and the reflectance follow from the mean electronic permittivity. The principal indices are listed lowest first, and the birefringence is their spread.", "Tensors have x along a and y in the plane of a and b, and a Born tensor is that of the atom at its site's listed position, with a row for each direction of the field.", "The structure's stability wasn't tested in HSE06.", "The values leave out spin–orbit coupling.", "The remaining notes are on the crystal's structure and ground state.", "The gap in r²SCAN is typically 20 to 30% too narrow, by our tests."], "values": {"electronic_permittivity": 3.07, "refractive_index": 1.75, "principal_refractive_indices": [1.667, 1.792, 1.792], "birefringence": 0.125, "reflectance_below_the_gap": 0.075, "electronic_polarisability_Å3_per_formula_unit": 12.7, "electronic_permittivity_tensor": [[3.21, 0, 0], [0, 3.21, 0], [0, 0, 2.78]], "born_charges_e": [{"site": "Ba", "mean": 2.75, "tensor": [[2.69, -0.02, 0], [0.02, 2.69, 0], [0, 0, 2.87]]}, {"site": "Hf", "mean": 5.1, "tensor": [[5.33, -0.25, 0], [0.25, 5.33, 0], [0, 0, 4.64]]}, {"site": "B", "mean": 2.37, "tensor": [[3.23, 0.14, 0], [-0.14, 3.23, 0], [0, 0, 0.63]]}, {"site": "O", "mean": -2.1, "tensor": [[-2.75, -0.75, -0.69], [-0.75, -2.08, -0.14], [-0.52, -0.03, -1.46]]}]}, "structure": {"cell": {"a": 5.163, "c": 16.93}, "sites": [["Ba", "3a", 0, 0, 0], ["Hf", "3b", 0, 0, 0.5], ["B", "6c", 0, 0, 0.2377], ["O", "18f", 0.0333, 0.4618, 0.9061]], "relaxed_in": "r²SCAN", "starting_structure": "a calculated one from the Alexandria database"}, "ground_state": {"method": "r²SCAN", "program": "dft", "energy_above_hull_meV_per_atom": 0, "magnetic_order": "none"}, "run_times": {"this_property": ["HSE06 single point (10 atoms, 25 k-points): 7 s on 16 vCPUs (Intel Xeon).", "HSE06 DFPT permittivity and Born charges with their ground state (10 atoms, 25 k-points, further k-points of its own for the field's response): 28 s on 16 vCPUs (Intel Xeon).", "Together these used 9.3 vCPU-minutes."]}}